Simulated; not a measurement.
{"formula": "C28H28N2Ni2O14", "space_group": "P-1", "property": "orbital make-up of the electronic states", "method": {"name": "r²SCAN+rVV10, with Löwdin's projections of the states", "program": "our DFT code", "known_error": "In our tests on 61 crystals, our DFT code and VASP agreed within 0.05 eV on a centre and 1 point on a share nine times in ten, but another choice of orbitals often changes a share by 10 to 60% of itself, and typically moves a centre by 0.1 eV, or by 0.3 for an early metal's d and 0.7 for a metal's p."}, "notes": ["Our DFT code projects the states on free atoms' orbitals, made orthogonal by Löwdin's method, and our own script averages over energy, so counts and shares are approximate.", "A shell's centre is the mean energy of the middle 80% of its filled states, over all its element's atoms, and its marks are the means around their 10% and 90% points. Its count includes its share of the bonds, so a formally empty shell has one too.", "Energies are from the valence-band top, and states are counted down to −12 eV. A shell may have gaps between its marks, so its centre is a mean and needn't be a level. Weight in a distant band can pull a mark far out, and the centre too.", "The shares of the highest filled and the lowest empty state are means over any states that are degenerate with them. Those within 0.3 eV can differ, since a flatter band nearby can outweigh that state.", "The rest of the states lies in shells that aren't named, such as most elements' outer s, or in no orbital, as between the atoms. Most metals' empty p shells aren't projected on, so their neighbours' counts and shares take in part of that weight.", "The remaining notes are on the crystal's structure and ground state.", "Without a U, the gap in r²SCAN+rVV10 of a compound with moments on an open d shell can be several times too narrow.", "r²SCAN+rVV10 can choose the wrong magnetic order, or give one to a crystal that really has none."], "caution": "Some of these results are doubtful; see the notes after them.", "values": {"filled_shells": {"N 2p": {"electrons_per_atom": 3.6, "centre_eV": -5.08, "lower_mark_eV": -10.3, "upper_mark_eV": -1.6}, "H 1s": {"electrons_per_atom": 0.6, "centre_eV": -6.35, "lower_mark_eV": -9.7, "upper_mark_eV": -3.3}, "Ni 3d": {"electrons_per_atom": 8.2, "centre_eV": -1.14, "lower_mark_eV": -4.2, "upper_mark_eV": -0.1}, "C 2p": {"electrons_per_atom": 2.6, "centre_eV": -5.29, "lower_mark_eV": -9.6, "upper_mark_eV": -1.4}, "O 2p": {"electrons_per_atom": 4.8, "centre_eV": -4.11, "lower_mark_eV": -8.2, "upper_mark_eV": -1.1}}, "shares_within_0.3_eV_of_the_valence_band_top_percent": {"Ni 3d": 64, "O 2p": 24, "C 2p": 6, "N 2p": 3, "H 1s": 1, "the rest": 3}, "shares_within_0.3_eV_of_the_conduction_band_bottom_percent": {"C 2p": 68, "N 2p": 26, "Ni 3d": 2, "O 2p": 1, "the rest": 3}, "shares_of_the_highest_filled_state_percent": {"Ni 3d": 52, "O 2p": 38, "N 2p": 3, "C 2p": 3, "the rest": 3}, "shares_of_the_lowest_empty_state_percent": {"C 2p": 68, "N 2p": 26, "Ni 3d": 2, "O 2p": 1, "the rest": 3}}, "structure": {"cell": {"a": 6.534, "b": 9.679, "c": 11.561, "alpha": 96.58, "beta": 109.01, "gamma": 100.47}, "sites": [["N", "2i", 0.0521, 0.3436, 0.1648], ["H", "2i", 0.0887, 0.8186, 0.4707], ["H", "2i", 0.1631, 0.1693, 0.6452], ["H", "2i", 0.1065, 0.0223, 0.4001], ["H", "2i", 0.2555, 0.5107, 1.0028], ["H", "2i", 0.2761, 0.5011, 0.4461], ["H", "2i", 0.317, 0.3933, 0.9158], ["H", "2i", 0.3029, 0.7862, 0.6592], ["H", "2i", 0.2741, 0.7227, 0.8506], ["H", "2i", 0.3123, 0.0222, 0.7752], ["H", "2i", 0.3226, 0.9674, -0.0393], ["H", "2i", 0.3527, 0.1587, 0.0528], ["H", "2i", 0.3775, 0.3911, 0.172], ["H", "2i", 0.4672, 0.5856, 0.4082], ["H", "2i", 0.3966, 0.2314, 0.4272], ["Ni", "2i", 0.0576, 0.547, 0.227], ["C", "2i", 0.0117, 0.0712, 0.0352], ["C", "2i", 0.0371, 0.2316, 0.6202], ["C", "2i", 0.1387, 0.7563, 0.8715], ["C", "2i", 0.1501, 0.3787, 0.6095], ["C", "2i", 0.1642, 0.8919, 0.9343], ["C", "2i", 0.2096, 0.1763, 0.0744], ["C", "2i", 0.2243, 0.3086, 0.1398], ["C", "2i", 0.2325, 0.8783, 0.2991], ["C", "2i", 0.2354, 0.011, 0.3625], ["C", "2i", 0.4319, 0.88, 0.67], ["C", "2i", 0.4378, 0.0107, 0.7349], ["C", "2i", 0.396, 0.8657, 0.2461], ["C", "2i", 0.4096, 0.735, 0.1669], ["C", "2i", 0.4011, 0.1307, 0.378], ["O", "2i", 0.0682, 0.7612, 0.2883], ["O", "2i", 0.1395, 0.4902, 0.6717], ["O", "2i", 0.234, 0.4684, 0.9172], ["O", "2i", 0.2501, 0.3735, 0.5334], ["O", "2i", 0.3082, 0.5711, 0.3949], ["O", "2i", 0.2613, 0.6183, 0.1401], ["O", "2i", 0.4334, 0.2531, 0.8731]], "relaxed_in": "r²SCAN+rVV10", "starting_structure": "a measured one from the Crystallography Open Database"}, "ground_state": {"method": "r²SCAN+rVV10", "program": "our DFT code", "energy_above_hull_meV_per_atom": 176, "magnetic_order": "antiferromagnetic", "kind_of_order_is_decided_in_this_method": false}, "notes_on_the_results": {"notes": ["What a shell has below the lowest energy that is counted, as in the 2s bands of N, O and F, is left out, so its count can be short. That limit may run through a band here, so the marks and centres of N 2p may depend on it.", "The remaining notes are on the crystal's structure and ground state.", "The crystal's relaxation moved far from the starting structure.", "The magnetic order is undecided, since the lowest states are too close to rank with confidence.", "The gap depends on the order: in r²SCAN+rVV10 and on the same k-points, another state, with a net moment of 2.0 μB per formula unit, has a gap that is 0.06 eV narrower."]}, "run_times": {"this_property": ["Our DFT code, r²SCAN+rVV10 single point with density of states (74 atoms, 36 k-points, 324-point k-mesh for the density of states, spin-polarised): 33 min on 16 vCPUs (Intel Xeon)."]}}